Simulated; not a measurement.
{"series": "A metal's adatom takes a ligand from the terrace and desorbs (the metal and its face: W on W(110); the element that it takes: Cl; the atoms of that element that it already has: 1; its other ligands, which are O atoms: 1)", "what_changes": "the atoms of that element on the cell's terrace", "about": "These values are gathered from the members' own records, and the series may have further members that aren't given here. A pair of members is compared in the methods that have both. The methods disagree on it if two put it in opposite orders, each by more than any stated margin, and it's otherwise too close to tell if one is within that margin. Signs are counted likewise. A percentage is null where the mean size is within the margin. Agreement between methods doesn't show that they're right.", "quantities": [{"quantity": "the barrier to the ligand's uptake, from the lowest earlier minimum, in eV", "methods_and_checks": ["Plane-wave PAW DFT on slabs in the DFT code, with no zero-point terms. A learned potential proposed the structures, r²SCAN+rVV10 converged them, and any other method is a single point on those. This sort of step hasn't been checked against measurements. In a related check of 14 measured bonds of H, O, Cl and I atoms to metals, r²SCAN+rVV10 overbound by a mean 12% (28% in the four with a halogen), where RPBE erred by 5%. RPBE has no dispersion term, so can put a state that dispersion binds, as it does a large adsorbed molecule, far too high. The methods' agreement is therefore also counted without it. Each member's path starts from just one arrangement. So a difference of several tenths of an eV, or as much as a barrier itself, may only reflect the side from which the ligand comes, or a missed path."], "members": [{"member": "1", "note": "Its own record lists a doubt. Its path ends 0.22 eV above the lowest adsorbed product found.", "r²SCAN+rVV10": 1.17, "rev-vdW-DF2": 1.16, "RPBE": 0.96}, {"member": "4", "note": "Its own record lists a doubt. Its path ends 0.28 eV above the lowest adsorbed product found.", "r²SCAN+rVV10": 1.13, "rev-vdW-DF2": 1.08, "RPBE": 0.86}, {"member": "6", "note": "Its own record lists a doubt. Its path ends 0.52 eV above the lowest adsorbed product found.", "r²SCAN+rVV10": 0.98, "rev-vdW-DF2": 0.9, "RPBE": 0.59}], "agreement": {"margin": 0.03, "all methods but RPBE": {"on_each_member's_sign": {"agree": 3, "disagree": 0}, "on_each_pair's_order": {"agree": 3, "disagree": 0}}, "all methods": {"on_each_member's_sign": {"agree": 3, "disagree": 0}, "on_each_pair's_order": {"agree": 3, "disagree": 0}}, "rev-vdW-DF2 against r²SCAN+rVV10": {"on_each_member's_sign": {"agree": 3, "disagree": 0}, "on_each_pair's_order": {"agree": 3, "disagree": 0}, "mean_difference": -0.0467, "mean_absolute_difference_as_percent_of_the_mean_size": 4.3, "mean_absolute_difference_in_changes_between_members_as_percent_of_their_mean_size": 36.8}, "RPBE against r²SCAN+rVV10": {"on_each_member's_sign": {"agree": 3, "disagree": 0}, "on_each_pair's_order": {"agree": 3, "disagree": 0}, "mean_difference": -0.29, "mean_absolute_difference_as_percent_of_the_mean_size": 26.5, "mean_absolute_difference_in_changes_between_members_as_percent_of_their_mean_size": 94.7}}}, {"quantity": "the reaction energy of the ligand's uptake, to the lowest adsorbed product found, in eV", "methods_and_checks": ["Plane-wave PAW DFT on slabs in the DFT code, with no zero-point terms. A learned potential proposed the structures, r²SCAN+rVV10 converged them, and any other method is a single point on those. This sort of step hasn't been checked against measurements. In a related check of 14 measured bonds of H, O, Cl and I atoms to metals, r²SCAN+rVV10 overbound by a mean 12% (28% in the four with a halogen), where RPBE erred by 5%. RPBE has no dispersion term, so can put a state that dispersion binds, as it does a large adsorbed molecule, far too high. The methods' agreement is therefore also counted without it."], "members": [{"member": "1", "note": "Its own record lists a doubt.", "r²SCAN+rVV10": 0.92, "rev-vdW-DF2": 0.92, "RPBE": 0.71}, {"member": "4", "note": "Its own record lists a doubt.", "r²SCAN+rVV10": 0.82, "rev-vdW-DF2": 0.76, "RPBE": 0.52}, {"member": "6", "note": "Its own record lists a doubt.", "r²SCAN+rVV10": 0.16, "rev-vdW-DF2": 0.26, "RPBE": 0.04}], "agreement": {"margin": 0.03, "all methods but RPBE": {"on_each_member's_sign": {"agree": 3, "disagree": 0}, "on_each_pair's_order": {"agree": 3, "disagree": 0}}, "all methods": {"on_each_member's_sign": {"agree": 3, "disagree": 0}, "on_each_pair's_order": {"agree": 3, "disagree": 0}}, "rev-vdW-DF2 against r²SCAN+rVV10": {"on_each_member's_sign": {"agree": 3, "disagree": 0}, "on_each_pair's_order": {"agree": 3, "disagree": 0}, "mean_difference": 0.0133, "mean_absolute_difference_as_percent_of_the_mean_size": 8.4, "mean_absolute_difference_in_changes_between_members_as_percent_of_their_mean_size": 21.1}, "RPBE against r²SCAN+rVV10": {"on_each_member's_sign": {"agree": 3, "disagree": 0}, "on_each_pair's_order": {"agree": 3, "disagree": 0}, "mean_difference": -0.21, "mean_absolute_difference_as_percent_of_the_mean_size": 33.2, "mean_absolute_difference_in_changes_between_members_as_percent_of_their_mean_size": 23.7}}}, {"quantity": "the desorption energy of the lowest adsorbed product found, in eV", "methods_and_checks": ["Plane-wave PAW DFT on slabs in the DFT code, with no zero-point terms. A learned potential proposed the structures, r²SCAN+rVV10 converged them, and any other method is a single point on those. This sort of step hasn't been checked against measurements. In a related check of 14 measured bonds of H, O, Cl and I atoms to metals, r²SCAN+rVV10 overbound by a mean 12% (28% in the four with a halogen), where RPBE erred by 5%. RPBE has no dispersion term, so can put a state that dispersion binds, as it does a large adsorbed molecule, far too high. The methods' agreement is therefore also counted without it."], "members": [{"member": "1", "note": "Its own record lists a doubt.", "r²SCAN+rVV10": 5.47, "rev-vdW-DF2": 5.18, "RPBE": 3.71}, {"member": "4", "note": "Its own record lists a doubt.", "r²SCAN+rVV10": 5.52, "rev-vdW-DF2": 5.29, "RPBE": 3.7}, {"member": "6", "note": "Its own record lists a doubt.", "r²SCAN+rVV10": 5.39, "rev-vdW-DF2": 5.12, "RPBE": 3.39}], "agreement": {"margin": 0.03, "all methods but RPBE": {"on_each_member's_sign": {"agree": 3, "disagree": 0}, "on_each_pair's_order": {"agree": 3, "disagree": 0}}, "all methods": {"on_each_member's_sign": {"agree": 3, "disagree": 0}, "on_each_pair's_order": {"agree": 2, "disagree": 0, "too_close_to_tell": 1}}, "rev-vdW-DF2 against r²SCAN+rVV10": {"on_each_member's_sign": {"agree": 3, "disagree": 0}, "on_each_pair's_order": {"agree": 3, "disagree": 0}, "mean_difference": -0.263, "mean_absolute_difference_as_percent_of_the_mean_size": 4.8, "mean_absolute_difference_in_changes_between_members_as_percent_of_their_mean_size": 46.2}, "RPBE against r²SCAN+rVV10": {"on_each_member's_sign": {"agree": 3, "disagree": 0}, "on_each_pair's_order": {"agree": 2, "disagree": 0, "too_close_to_tell": 1}, "mean_difference": -1.86, "mean_absolute_difference_as_percent_of_the_mean_size": 34.1, "mean_absolute_difference_in_changes_between_members_as_percent_of_their_mean_size": 184.6}}}, {"quantity": "the reaction energy, to the product in the gas, in eV", "methods_and_checks": ["Plane-wave PAW DFT on slabs in the DFT code, with no zero-point terms. A learned potential proposed the structures, r²SCAN+rVV10 converged them, and any other method is a single point on those. This sort of step hasn't been checked against measurements. In a related check of 14 measured bonds of H, O, Cl and I atoms to metals, r²SCAN+rVV10 overbound by a mean 12% (28% in the four with a halogen), where RPBE erred by 5%. RPBE has no dispersion term, so can put a state that dispersion binds, as it does a large adsorbed molecule, far too high. The methods' agreement is therefore also counted without it."], "members": [{"member": "1", "note": "Its own record lists a doubt.", "r²SCAN+rVV10": 6.39, "rev-vdW-DF2": 6.1, "RPBE": 4.42}, {"member": "4", "note": "Its own record lists a doubt.", "r²SCAN+rVV10": 6.34, "rev-vdW-DF2": 6.05, "RPBE": 4.22}, {"member": "6", "note": "Its own record lists a doubt.", "r²SCAN+rVV10": 5.55, "rev-vdW-DF2": 5.38, "RPBE": 3.42}], "agreement": {"margin": 0.03, "all methods but RPBE": {"on_each_member's_sign": {"agree": 3, "disagree": 0}, "on_each_pair's_order": {"agree": 3, "disagree": 0}}, "all methods": {"on_each_member's_sign": {"agree": 3, "disagree": 0}, "on_each_pair's_order": {"agree": 3, "disagree": 0}}, "rev-vdW-DF2 against r²SCAN+rVV10": {"on_each_member's_sign": {"agree": 3, "disagree": 0}, "on_each_pair's_order": {"agree": 3, "disagree": 0}, "mean_difference": -0.25, "mean_absolute_difference_as_percent_of_the_mean_size": 4.1, "mean_absolute_difference_in_changes_between_members_as_percent_of_their_mean_size": 14.3}, "RPBE against r²SCAN+rVV10": {"on_each_member's_sign": {"agree": 3, "disagree": 0}, "on_each_pair's_order": {"agree": 3, "disagree": 0}, "mean_difference": -2.07, "mean_absolute_difference_as_percent_of_the_mean_size": 34.0, "mean_absolute_difference_in_changes_between_members_as_percent_of_their_mean_size": 19.0}}}]}